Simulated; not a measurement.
{"formula": "Zr6Zn23", "space_group": "Fm-3m", "property": "optical response and colour of a metal", "method": {"name": "r²SCAN", "program": "dft", "known_error": "In our tests on 21 metals, its reflectance near 633 nm missed the measured one by 4 percentage points in the median, but by 19 to 28 in copper, TiN and AuAl₂, and in an earlier test by 38 in VN."}, "notes": ["The spectrum is that of independent particles, without local fields or spin–orbit coupling. The free electrons' damping isn't calculated, but taken as 0.1 eV. The transitions between bands are smeared by 0.1 eV, and their lifetimes, which would smooth peaks and dips, are left out.", "A reflectance is a flat surface's at normal incidence, and the colour is that of its mirror reflection in daylight. They and ε are means over polarisations. The film is free-standing and has that mean ε, and the sunlight is AM1.5G. The sphere is far smaller than the wavelength, and a value for a range is a mean over photon energy. The dip is the lowest clear local minimum from 390 to 750 nm, and its place is only rough.", "The lowest plasmon is taken as the first energy at which ε₁ rises through zero with an ε₂ under 2, or under 5 if that zero is sharp. The strongest peak of energy loss can lie far higher. Over 8 eV ε₁ often grazes zero, so the plasmon can be many eV wide, and another zero could have counted. Its energy hasn't been tested against measurement."], "values": {"unscreened_plasma_energy_of_free_electrons_eV": 2.47, "lowest_plasmon_eV": 14.37, "interband_onset_eV": null, "reflectance_percent": {"450 nm": 54, "550 nm": 57, "633 nm": 55, "650 nm": 55}, "permittivity_at_633_nm": {"ε1": 4.6, "ε2": 26}, "dip_in_reflectance": {"wavelength_nm": 410, "reflectance_percent": 48}, "interband_ε2": {"0.5 eV": 60, "0.75 eV": 33, "1 eV": 40, "1.25 eV": 50, "1.5 eV": 31, "2 eV": 26, "3 eV": 15, "5 eV": 8.7}, "colour_CIELAB": {"L*": 80, "a*": -4, "b*": 3, "C*": 5}, "sunlight_absorbed_by_an_opaque_piece_percent": 41, "daylight_through_a_10_nm_film_percent": 17, "absorption_of_a_small_sphere_in_water_um2_per_um3": {"400 to 700 nm": 12, "700 to 1350 nm": 4.1}, "mean_interband_ε2_from_800_to_2500_nm": 42}, "structure": {"cell": {"a": 12.167}, "sites": [["Zr", "24e", 0.3089, 0, 0], ["Zn", "4a", 0, 0, 0], ["Zn", "24d", 0, 0.25, 0.25], ["Zn", "32f", 0.1211, 0.1211, 0.1211], ["Zn", "32f", 0.3316, 0.3316, 0.3316]], "relaxed_in": "r²SCAN", "starting_structure": "a calculated one from the Alexandria database"}, "ground_state": {"method": "r²SCAN", "program": "dft", "energy_above_hull_meV_per_atom": 15, "magnetic_order": "none"}, "notes_on_the_results": {"notes": ["The mean ε₁ first rises through zero at 0.70 eV, but with an ε₂ of 40 that is too damped to count as a plasmon. The lowest zero that is sharp, or has little loss, is the plasmon at 14.37 eV.", "Up to 8 eV, the mean ε₂ of the transitions between bands has local peaks of 52 at 1.2 eV and 20 at 3.6 eV. It is already over 1 at 0.3 eV, the lowest energy that is looked at, so no onset is given. A clear window, in which it stays under 1 just above the plasmon, is looked for only where the plasmon lies under 5 eV.", "The absorption of a small sphere of it in water has no strong, clear peak between 0.5 and 5 eV, but rises to 50 μm² per μm³ by 5 eV. The sphere's plasmon needs ε₁ near −3.5 and a small ε₂."]}, "run_times": {"this_property": ["r²SCAN single point with independent-particle optics (29 atoms, 5×5×5 k-mesh, 342 bands, k·p interpolation between the k-points): 4.6 min on 4 vCPUs (Intel Xeon)."]}}